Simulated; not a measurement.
{"formula": "Ca3Ir(CN)3", "space_group": "P6_3/m", "property": "electric field gradients and quadrupole couplings", "method": {"name": "r²SCAN", "program": "dft", "known_error": "These runs use's own PAW data, which differ from the ground state's."}, "notes": ["The gradients are for atoms at rest. Vzz is the tensor's principal value of largest size. A coupling is the size of eQVzz/h, for the isotope's tabulated quadrupole moment Q (Stone, IAEA, INDC(NDS)-0833, 2021).", "Spin–orbit coupling is left out, which can move the gradients at and beside Ir. In our tests it moved some heavy elements' by next to nothing, and Bi's in Bi₂Se₃ by over half."], "caution": "Some of these results are doubtful; see the notes after them.", "values": {"sites": {"Ca": {"Vzz_1e21_V_per_m2": 2.2, "asymmetry": 0.5, "isotope": "43Ca", "quadrupole_coupling_size_MHz": 2.17, "highest_NQR_line_MHz": 0.453}, "Ir": {"Vzz_1e21_V_per_m2": 28.9, "asymmetry": 0.0, "Vzz_axis": "along c", "isotope": "191Ir", "quadrupole_coupling_size_MHz": 571, "highest_NQR_line_MHz": 285}, "C": {"Vzz_1e21_V_per_m2": -5.07, "asymmetry": 0.23}, "N": {"Vzz_1e21_V_per_m2": -3.17, "asymmetry": 0.81, "isotope": "14N", "quadrupole_coupling_size_MHz": 1.56, "highest_NQR_line_MHz": 1.49}}}, "structure": {"cell": {"a": 8.564, "c": 5.067}, "sites": [["Ca", "6h", 0.3566, 0.0626, 0.25], ["Ir", "2c", "1/3", "2/3", 0.25], ["C", "6h", 0.1353, 0.7044, 0.25], ["N", "6h", 0.0185, 0.748, 0.25]], "relaxed_in": "r²SCAN", "starting_structure": "a guess, made by putting other elements into a known structure and scaling its cell"}, "ground_state": {"method": "r²SCAN", "program": "dft", "energy_above_hull_meV_per_atom": 13, "magnetic_order": "none"}, "notes_on_the_results": {"notes": ["By Löwdin's projections in the DFT code, Ir's d orbitals hold 7.70 electrons, and dxy + dx²−y² − (dxz + dyz)/2 − dz² is −0.43, with z along the axis of Vzz. These counts move charge from anions to cations, so they compare only between sites with like neighbours, and to about 0.03 electron. A positive imbalance makes Vzz more positive, but uneven p orbitals, which aren't counted, often outweigh it.", "The gradient at Ir is less sure than the known error says.", "Where the asymmetry is near 1, Vzz's sign and axis say little.", "The remaining notes are on the crystal's structure and ground state.", "At its size, the gap in r²SCAN is typically 20 to 40% too narrow, by our tests, and can be under half the real one."]}, "run_times": {"this_property": ["r²SCAN single point with electric field gradients (20 atoms, 200 k-points): 32 s on 4 vCPUs (Intel Xeon).", "r²SCAN single point (20 atoms, 200 k-points): 26 s on 4 vCPUs (AMD EPYC).", "Together these used 3.9 vCPU-minutes."]}}